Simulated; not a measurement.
{"formula": "Cu(C12H24O6)Br2·4H2O", "space_group": "P-1", "property": "a calculation that gave no result", "of": {"calculation": "magnetocrystalline anisotropy", "settings": {"functional": "r2SCAN", "self-consistent": false}}, "method": {"name": "magnetocrystalline anisotropy, for the crystal as relaxed in r²SCAN+rVV10", "program": "dft"}, "notes": ["The remaining notes are on the crystal's structure and ground state.", "r²SCAN binds monovalent Cu in oxides too weakly against divalent Cu and the metal, by about 0.1 eV for each Cu atom in our test against measurement. So it makes Cu₂O unstable against CuO and Cu, though the real one is stable. r²SCAN binds monovalent Cu in halides too weakly against divalent Cu and the metal, by 0.3 to 0.5 eV for each Cu atom in our tests against measurement. So it makes the real CuCl, CuBr and CuI unstable, and halides with less Cu too stable.", "Without a U, the gap in r²SCAN+rVV10 of a compound with moments on an open d shell can be several times too narrow.", "r²SCAN+rVV10 can choose the wrong magnetic order, or give one to a crystal that really has none."], "caution": "The crystal's structure or ground state is in some doubt; see the notes after the results.", "structure": {"cell": {"a": 7.113, "b": 8.261, "c": 9.855, "alpha": 73.8, "beta": 68.43, "gamma": 73.18}, "sites": [["Cu", "1a", 0, 0, 0], ["H", "2i", 0.0526, 0.9107, 0.4188], ["H", "2i", 0.0692, 0.736, 0.6642], ["H", "2i", 0.1821, 0.735, 0.326], ["H", "2i", 0.1642, 0.5588, 0.5704], ["H", "2i", 0.1957, 0.0648, 0.7139], ["H", "2i", 0.2545, 0.9881, 0.1486], ["H", "2i", 0.2325, 0.8623, 0.7825], ["H", "2i", 0.2696, 0.2876, 0.0999], ["H", "2i", 0.28, 0.4242, 0.295], ["H", "2i", 0.3154, 0.1387, 0.4711], ["H", "2i", 0.2776, 0.4852, 0.7918], ["H", "2i", 0.4874, 0.8843, 0.1941], ["H", "2i", 0.4352, 0.1968, 0.5451], ["H", "2i", 0.4588, 0.4804, 0.1171], ["H", "2i", 0.5325, 0.1794, 0.0788], ["H", "2i", 0.4925, 0.4889, 0.6253], ["C", "2i", 0.2055, 0.8368, 0.3663], ["C", "2i", 0.2095, 0.657, 0.6008], ["C", "2i", 0.326, 0.952, 0.2372], ["C", "2i", 0.3871, 0.2341, 0.1573], ["C", "2i", 0.3548, 0.5681, 0.6904], ["C", "2i", 0.4206, 0.3737, 0.2106], ["O", "2i", 0.1354, 0.9737, 0.7972], ["O", "2i", 0.3211, 0.103, 0.2822], ["O", "2i", 0.298, 0.1819, 0.5582], ["O", "2i", 0.3162, 0.7637, 0.4709], ["O", "2i", 0.4156, 0.6963, 0.7267], ["Br", "2i", 0.0387, 0.6937, 0.0739]], "relaxed_in": "r²SCAN+rVV10", "starting_structure": "a measured one from the Crystallography Open Database"}, "ground_state": {"method": "r²SCAN+rVV10", "program": "dft", "energy_above_hull_meV_per_atom": 163, "magnetic_order": "ferromagnetic", "kind_of_order_is_decided_in_this_method": false}, "notes_on_the_results": {"notes": ["The anisotropy is not settled, since second variation couldn't be solved, and self-consistent runs alone aren't made for an order of so low a symmetry. The finest k-mesh has 24 points, with a smearing of 0.05 eV.", "The remaining notes are on the crystal's structure and ground state.", "The crystal's relaxation moved far from the starting structure.", "Its volume ends 9% smaller than in the measured structure from which it began. The calculation leaves out thermal and zero-point expansion.", "The magnetic order is undecided, since the lowest states are too close to rank with confidence. The spins lie 7.1 Å or more apart and hardly couple, so they would be paramagnetic at all but the lowest temperatures.", "The gap depends on the order: in r²SCAN+rVV10 and on the same k-points, another state, with opposed spins and no net moment, has a gap that is 0.11 eV wider."]}, "run_times": {"this_calculation": ["r²SCAN single point with force-theorem magnetic anisotropy, stopped by an error (57 atoms, 24 k-points, spin-polarised): 2.0 min on 16 vCPUs (Intel Xeon).", "r²SCAN single point (57 atoms, 24 k-points, spin-polarised): 56 s on 16 vCPUs (Intel Xeon).", "pymatgen, Ewald sums of magnetic dipoles: 1 s on 4 vCPUs (AMD EPYC).", "Together these used 47 vCPU-minutes."]}}